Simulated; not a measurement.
{"formula": "Y5Pb3", "space_group": "P6_3/mcm", "property": "relaxed structure and formation energy", "method": {"name": "r²SCAN", "program": "our DFT code", "known_error": "On alloys and other crystals with few anions or none in our tests, it missed measured formation enthalpies by 0.05 eV per atom and volumes by 1.5% on average. Its competing phases and elements may have used one too. Put on one zero, their energies agreed within 0.13 meV per atom in nine of ten, but about one magnetic run in fifty ended in another state."}, "notes": ["A learned potential took the relaxation's first steps, and DFT finished it. No distortion of lower symmetry was looked for, except any that an order of spins or orbitals brings, so the crystal may be unstable against one.", "The values with spin–orbit coupling rest on a further run, with no atom moved and the spins started along c. All the others leave it out. In our tests on six compounds, our DFT code and VASP differed by 0.01 eV per atom on average in the coupling's effect on the formation energy.", "The hull is built from a list of measured and predicted phases of these elements, in the same method. Most of those were relaxed by a learned potential and then loosely by DFT, which in a few left the potential's cell as it was.", "In our tests the cohesive energies of 22 transition metals missed by 0.4 eV per atom on average, and a compound carries its elements' errors in proportion.", "Without spin–orbit coupling, which lowers free atoms of Tl, Pb, Bi and Po, the cohesive energy is too high.", "The states at the Fermi level are averaged over about 0.1 eV.", "A label such as Y1 counts that element's sites, in the structure's order.", "The formation energy is relative to hcp Y (ferromagnetic in r²SCAN, unlike the real metal; the moments lower it by about 40 meV per atom) and fcc Pb.", "Our list of phases has no other structure of this formula, so none was compared."], "caution": "Some of these results are doubtful; see the notes after them.", "structure": {"cell": {"a": 9.032, "c": 6.662}, "sites": [["Y", "4d", "1/3", "2/3", 0], ["Y", "6g", 0.239, 0, 0.25], ["Pb", "6g", 0.6066, 0, 0.25]], "relaxed_in": "r²SCAN", "before_relaxation": {"source": "a calculated one from the Materials Project", "space_group": "P6_3/mcm", "cell": {"a": 9.034, "c": 6.658}, "sites": [["Y", "4d", "1/3", "2/3", 0], ["Y", "6g", 0.2389, 0, 0.25], ["Pb", "6g", 0.6065, 0, 0.25]]}}, "values": {"formation_energy_eV_per_atom": -0.743, "energy_above_hull_meV_per_atom": 0, "cohesive_energy_eV_per_atom": 4.38, "band_gap_eV": 0.0, "states_at_fermi_level_per_eV_per_atom": 0.5, "unenhanced_sommerfeld_coefficient_mJ_per_K2_per_mol_of_atoms": 1.18, "density_g_per_cm3": 7.52, "volume_Å3_per_atom": 29.42, "magnetic_order": "ferromagnetic", "kind_of_order_is_decided_in_this_method": false, "net_moment_μB_per_formula_unit": 0.4, "formation_energy_with_spin_orbit_eV_per_atom": -0.76, "band_gap_with_spin_orbit_eV": 0.0, "dimensions_of_bonding": 3, "is_polar": false, "nearest_neighbours_Å": {"Y–Pb": 3.1}, "neighbours": {"Y1": "6 Pb at 3.24 Å and 8 Y (2 at 3.33 and 6 at 3.89 Å)", "Y2": "5 Pb (2 at 3.10, 1 at 3.32 and 2 at 3.61 Å) and 10 Y (2 at 3.74, 4 at 3.89 and 4 at 3.97 Å)", "Pb": "9 Y at 3.10 to 3.61 Å"}, "shortest_distances_of_other_pairs_Å": {"Pb–Pb": 3.85}, "lowest_mixture_of_other_formulas": [{"formula": "Y4Pb3", "space_group": "I-43d", "share_of_atoms": 0.875, "formation_energy_eV_per_atom": -0.766, "structure_is_by_analogy": true}, {"formula": "Y", "share_of_atoms": 0.125}], "energy_above_that_mixture_meV_per_atom": -73}, "measured": ["The measured enthalpy of formation is −0.672 ± 0.037 eV per atom, by direct synthesis calorimetry, taken here to be of the form with space group P6_3/mcm (Meschel et al., Journal of Alloys and Compounds, 2015).", "A measured enthalpy of formation is usually for about 298 K, and from the elements in their standard states. It includes zero-point motion and the heat that the compound and its elements take up from 0 K, which a calculated formation energy leaves out.", "Measured: formation enthalpy -519 kJ/mol (give or take 0.037, by direct synthesis calorimetry).", "Measured: formation enthalpy -518.4 kJ/mol, or -0.6716 eV/atom (high-temperature direct synthesis calorimetry).", "Measured: formation enthalpy -518.4 kJ/mol (high-temperature direct synthesis calorimetry)."], "notes_on_the_results": {"notes": ["The relaxed crystal is itself among the listed phases, one from the Materials Project, and the Materials Project or the COD lists a sample in its space group.", "The magnetic order is undecided, since the lowest states are too close to rank with confidence. DFT often gives a metal weak moments that the real one lacks, so this one's may not be real.", "Its states at the Fermi level have no value with spin–orbit coupling, since the ground state and the further runs with it and without it don't all have the same net moment, which may or may not be the coupling's doing."]}, "run_times": {"relaxation_and_ground_state": ["Our DFT code, r²SCAN single point, 2 runs (16 atoms): 14 s (150 k-points, light settings) and 38 s (36 k-points, spin-polarised) on 4 vCPUs.", "Our DFT code, r²SCAN single point, 10 runs: from 13 s (16 atoms, 288 k-points) to 3.0 min (32 atoms, 75 k-points, spin-polarised, light settings) on 16 vCPUs (AMD EPYC), summing to 8.2 min.", "Our DFT code, r²SCAN relaxation (16 atoms, 96 k-points, 4 steps): 12 s on 16 vCPUs (Intel Xeon).", "Our DFT code, r²SCAN single point with band energies (16 atoms, 288 k-points, bands at 68 k-points, spin-polarised): 2.9 min on 4 vCPUs (Intel Xeon 6975P-C).", "Our DFT code, r²SCAN single point with density of states (16 atoms, 80 k-points, 640-point k-mesh for the density of states, spin-polarised): 78 s on 4 vCPUs (Intel Xeon 6975P-C).", "Our DFT code, r²SCAN+SOC single point with density of states (16 atoms, 80 k-points, 640-point k-mesh for the density of states): 10 min on 16 vCPUs (Intel Xeon).", "Together these used 5.3 vCPU-hours."]}}